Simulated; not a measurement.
{"material": "amorphous Bi₁₃Al₈Te₇₉ oxide", "family": "optical oxide films and glasses", "design": {"base": "Te", "second": "Bi", "second_percent": 13, "third": "Al", "third_percent": 8, "fourth": null, "fourth_percent": 0}, "nominal_atomic_percent": {"Al": 2.76, "Bi": 4.49, "O": 65.46, "Te": 27.29}, "method": "One cell of this glass, which learned potentials quenched from the melt and DFT then relaxed. One cell's values scatter about the glass's. Springs kept the hot anions from pairing. So fast a quench leaves more disorder than a real glass has, and the composition may really crystallise or unmix. VASP then calculated the cells in r²SCAN+rVV10 at one k-point, without spin. A learned potential proposes how the ions follow a strain or a field, and directions in which it slides are pinned. That can leave one cell's modulus a fifth too high. The moduli are Voigt's averages, an upper bound. Neighbours are counted within 1.32 times the cation's usual distance to its three nearest anions, and their means are over the cations. The mean bond length averages each kind of bond's median. The formation energy is from the elements' crystals and molecules, with no correction. The electrons' responses are plain r²SCAN's. The spectrum is of independent electrons on a finer mesh, with the empty bands raised by HSE06's shift. Tauc's line is fitted where α is 30,000 to 200,000 per cm, and no gap is given where it ends well below the cells' lowest transitions. The index is at 633 nm, from ε∞ in a finite field, with that spectrum's dispersion.", "check_against_measurements": {"summary": "Against measurements on dense films and bulk glasses of oxides and oxynitrides, this method's mean error, and its root-mean-square error in a change, were: density 1% low and 5% (45 cases); Young's modulus 18% low and 21% (29 cases); index 1% high and 3% (34 cases); dielectric constant κ 3% low and 37% (76 cases); Tauc gap 13% low and 23% (31 cases, and 1 with no value). Over amorphous materials of all sorts, they were 1% high and 2% for 50 bond lengths, and 1% high and 13% for 53 coordination numbers. No formation energy or thermal conductivity was compared.", "properties": {"density": {"bar": "met", "least_change_taken_as_resolved": "12%"}, "Young's modulus": {"bar": "missed, with an error in a change of 21% (23% among films), against a bar of 11% and 64% for predicting no change", "least_change_taken_as_resolved": "26%"}, "refractive index": {"bar": "missed, with an error in a change of 4.1% among films, against a bar of 3.5% and 19% for predicting no change", "least_change_taken_as_resolved": "7%"}, "dielectric constant κ": {"bar": "missed, with an error in a change of 37% (45% among films), against a bar of 15% and 90% for predicting no change", "least_change_taken_as_resolved": "57%"}, "Tauc gap": {"bar": "missed, with an error in a change of 23%, against a bar of 9% and 39% for predicting no change", "least_change_taken_as_resolved": "26%"}, "mean bond length": {"bar": "missed, with an error in a change of 2.7% among films, against a bar of 2% and 22% for predicting no change", "least_change_taken_as_resolved": "4%"}, "mean coordination number": {"bar": "missed, with an error in a change of 13% (15% among films), against a bar of 10% and 69% for predicting no change", "least_change_taken_as_resolved": "17%"}}}, "atoms_in_the_cell": {"Al": 2, "Bi": 4, "O": 65, "Te": 28}, "density_g_per_cm3": 5.813, "youngs_modulus_gpa": 37.103, "mean_coordination": 4.324, "mean_bond_length_angstrom": 2.017, "formation_energy_ev_per_atom": -1.236, "static_dielectric_constant": 24.078, "refractive_index": 2.181, "tauc_gap_ev": 3.755, "bulk_modulus_gpa": 28.278, "shear_modulus_gpa": 14.478, "electronic_dielectric_constant": 4.477, "hse06_gap_between_levels_at_gamma_ev": 3.838, "failures": [], "structure_from_the_learned_potential": {"cubic_cell_side_angstrom": 11.464, "positions_angstrom": {"Al": [[10.707, 8.348, 8.014], [10.627, 11.304, 8.87]], "Bi": [[3.1, 4.904, 8.735], [7.866, 5.327, 0.788], [4.74, 10.861, 0.0], [1.951, 4.879, 4.923]], "O": [[6.989, 0.638, 7.042], [11.005, 4.171, 9.343], [5.277, 10.05, 1.987], [10.61, 7.642, 0.594], [4.865, 1.19, 3.524], [9.317, 0.108, 5.515], [8.785, 4.057, 4.322], [5.239, 11.237, 9.184], [8.246, 3.346, 1.852], [10.047, 0.57, 10.448], [7.116, 0.81, 2.026], [10.054, 9.975, 7.894], [8.371, 8.28, 1.485], [5.972, 5.663, 2.167], [2.881, 7.063, 5.995], [6.417, 5.894, 8.529], [4.989, 7.359, 4.181], [2.778, 6.674, 0.631], [1.82, 9.974, 0.524], [7.806, 5.533, 6.335], [9.829, 10.587, 2.673], [3.961, 9.512, 6.336], [6.575, 10.54, 4.42], [2.644, 10.387, 9.279], [6.964, 1.688, 4.826], [1.343, 1.051, 11.017], [1.032, 2.083, 5.822], [1.749, 4.39, 10.793], [6.56, 8.711, 8.595], [10.769, 9.408, 5.166], [9.704, 1.735, 3.542], [11.247, 4.339, 4.52], [10.332, 7.574, 9.509], [0.709, 0.626, 8.338], [0.691, 5.086, 1.441], [4.567, 2.327, 5.929], [4.036, 8.901, 10.99], [5.109, 2.493, 1.151], [7.03, 3.789, 10.773], [4.802, 3.444, 8.566], [6.746, 10.171, 11.061], [9.581, 7.622, 6.828], [1.963, 2.879, 8.595], [1.283, 4.837, 7.146], [0.883, 8.186, 7.457], [4.156, 7.396, 8.502], [2.388, 2.972, 3.276], [9.35, 5.998, 2.597], [0.698, 0.847, 2.459], [7.306, 1.235, 9.985], [5.493, 4.498, 4.596], [2.652, 0.242, 4.494], [7.958, 7.077, 10.554], [8.532, 8.196, 4.168], [9.463, 1.222, 8.193], [4.402, 4.638, 10.864], [9.887, 4.522, 0.136], [2.981, 5.825, 3.021], [8.041, 3.471, 8.288], [2.235, 8.481, 3.312], [10.086, 4.729, 6.939], [3.987, 4.92, 6.658], [3.067, 0.649, 7.285], [0.064, 10.111, 10.083], [0.579, 6.734, 4.979]], "Te": [[8.889, 2.255, 9.821], [5.502, 3.813, 6.609], [1.575, 0.347, 6.165], [11.457, 5.361, 10.977], [3.571, 7.58, 2.428], [7.024, 10.776, 9.22], [8.375, 5.38, 8.134], [6.239, 2.405, 2.7], [9.27, 8.415, 10.904], [8.433, 1.62, 6.248], [6.385, 6.046, 3.951], [2.601, 4.808, 1.121], [5.795, 7.35, 9.651], [9.867, 7.854, 2.591], [4.597, 7.824, 6.517], [7.039, 10.392, 2.586], [2.624, 1.218, 2.808], [10.774, 0.147, 3.872], [2.186, 8.945, 10.393], [0.158, 11.198, 0.228], [9.941, 3.524, 2.811], [2.457, 0.956, 9.19], [5.423, 0.552, 5.4], [5.321, 3.014, 10.571], [1.384, 8.336, 5.588], [9.796, 5.523, 5.214], [0.227, 3.371, 7.707], [8.998, 9.172, 5.816]]}}, "structure_relaxed_by_dft": {"cubic_cell_side_angstrom": 11.627, "positions_angstrom": {"Al": [[10.802, 8.483, 8.104], [10.775, 11.436, 8.974]], "Bi": [[3.16, 4.869, 8.893], [8.115, 5.31, 0.818], [4.798, 11.035, 0.019], [1.962, 4.971, 5.011]], "O": [[7.089, 0.691, 7.069], [11.199, 4.267, 9.43], [5.403, 10.251, 1.984], [10.626, 7.693, 0.536], [4.979, 1.305, 3.57], [9.406, 0.12, 5.574], [8.972, 4.147, 4.376], [5.273, 11.414, 9.338], [8.498, 3.385, 1.902], [10.183, 0.58, 10.547], [7.194, 0.864, 2.013], [10.199, 10.125, 7.985], [8.45, 8.403, 1.493], [6.227, 5.586, 2.217], [2.923, 7.168, 6.193], [6.576, 5.974, 8.634], [5.071, 7.351, 4.114], [2.901, 6.77, 0.56], [1.764, 10.076, 0.516], [7.984, 5.583, 6.423], [9.886, 10.843, 2.773], [3.99, 9.6, 6.666], [6.702, 10.781, 4.381], [2.622, 10.522, 9.46], [7.093, 1.761, 4.866], [1.315, 0.999, 11.136], [1.061, 2.149, 5.969], [1.723, 4.465, 10.957], [6.608, 8.798, 8.805], [10.855, 9.604, 5.181], [9.883, 1.81, 3.739], [11.429, 4.444, 4.604], [10.34, 7.71, 9.587], [0.709, 0.599, 8.453], [0.697, 5.335, 1.4], [4.694, 2.34, 6.046], [4.067, 9.07, 11.183], [5.186, 2.497, 1.123], [7.098, 3.871, 10.952], [4.903, 3.462, 8.652], [6.818, 10.382, 11.185], [9.737, 7.763, 6.852], [1.96, 2.886, 8.76], [1.326, 4.833, 7.235], [0.827, 8.256, 7.581], [4.27, 7.396, 8.656], [2.272, 3.096, 3.353], [9.48, 6.112, 2.633], [0.679, 0.875, 2.563], [7.455, 1.226, 10.064], [5.569, 4.548, 4.672], [2.707, 0.414, 4.589], [7.995, 7.169, 10.716], [8.669, 8.289, 4.197], [9.596, 1.207, 8.278], [4.413, 4.594, 10.938], [10.132, 4.546, 0.097], [2.96, 5.971, 3.033], [8.176, 3.503, 8.372], [2.475, 8.641, 3.584], [10.264, 4.79, 7.015], [4.044, 4.947, 6.759], [3.063, 0.67, 7.404], [11.617, 10.248, 10.23], [0.637, 6.858, 5.095]], "Te": [[9.059, 2.196, 9.894], [5.564, 3.868, 6.713], [1.605, 0.404, 6.227], [0.011, 5.456, 11.079], [3.684, 7.699, 2.579], [7.042, 10.927, 9.343], [8.534, 5.381, 8.216], [6.298, 2.446, 2.666], [9.328, 8.499, 11.017], [8.534, 1.649, 6.289], [6.489, 6.05, 3.999], [2.583, 4.991, 1.112], [5.959, 7.354, 9.813], [9.94, 7.951, 2.568], [4.631, 7.916, 6.758], [7.165, 10.613, 2.564], [2.517, 1.345, 2.884], [10.854, 0.123, 4.02], [2.255, 9.063, 10.582], [0.143, 11.321, 0.181], [10.133, 3.528, 2.919], [2.443, 0.92, 9.29], [5.556, 0.635, 5.404], [5.439, 3.046, 10.695], [1.445, 8.419, 5.763], [9.967, 5.586, 5.302], [0.251, 3.417, 7.842], [9.12, 9.263, 5.83]]}}, "run_times": ["melt and quench on the learned potential PET-MAD-S 1.6 (with VASP's single points, to correct its pressure), 6 runs (99 to 101 atoms): 3,565 to 7,773 s each on 4 vCPUs (AMD EPYC, Intel Xeon).", "r²SCAN+rVV10 relaxation in VASP, 6 runs (99 to 101 atoms): 460 to 1,570 s each on 16 vCPUs (AMD EPYC).", "r²SCAN response to a field in VASP, 4 runs (99 to 101 atoms): 1,471 to 6,855 s each on 16 vCPUs (AMD EPYC).", "a step, with no result: 1,917 s on 16 vCPUs (Intel Xeon).", "r²SCAN+rVV10 elastic constants in VASP, with no result: 1,122 s on 16 vCPUs (AMD EPYC).", "HSE06 levels in VASP, 4 runs (99 to 101 atoms): 178 to 265 s each on 16 vCPUs (AMD EPYC, Intel Xeon).", "r²SCAN optical spectrum in VASP, 4 runs (99 to 101 atoms): 609 to 845 s each on 16 vCPUs (AMD EPYC).", "r²SCAN+rVV10 force constants in VASP, 3 runs (99 to 101 atoms): 538 to 656 s each on 16 vCPUs (AMD EPYC).", "r²SCAN+rVV10 elastic constants in VASP, 5 runs (99 to 101 atoms): 818 to 2,106 s each on 16 vCPUs (AMD EPYC, Intel Xeon)."]}